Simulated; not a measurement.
{"formula": "C11H14O2S", "space_group": "P2_1", "property": "effective masses", "method": {"name": "r²SCAN+rVV10 without spin–orbit coupling or phonons, as the bare bands' conductivity masses, averaged over each edge's carriers at 300 K", "program": "The DFT code and BoltzTraP2 26.3.1"}, "notes": ["A carrier's mass is the harmonic mean over directions.", "The distance to the next band is the least at one k-point, among the states within 0.1 eV of the edge.", "A density-of-states mass gives the effective density of states at 300 K, and can lie under the conductivity mass where a band isn't parabolic.", "Values are capped at 50 mₑ. A heavier mass is only rough, and the interpolation's noise can make it far too light.", "Coordinates of k are in the reciprocal axes of the conventional cell.", "The remaining notes are on the crystal's structure and ground state.", "In a crystal of molecules, the gap in r²SCAN+rVV10 was typically 35 to 45% narrower than by G₀W₀ in our tests."], "caution": "Some of these results are doubtful; see the notes after them.", "structure": {"cell": {"a": 7.378, "b": 5.919, "c": 11.153, "beta": 91.54}, "sites": [["C", "2a", 0.0061, 0, 0.3047], ["C", "2a", 0.0843, 0.1863, 0.3837], ["C", "2a", 0.1188, 0.4086, 0.3188], ["C", "2a", 0.1809, 0.9895, 0.9895], ["C", "2a", 0.2185, 0.1499, 0.9028], ["C", "2a", 0.27, 0.7822, 0.9897], ["C", "2a", 0.3435, 0.1025, 0.8154], ["C", "2a", 0.3974, 0.7364, 0.9029], ["C", "2a", 0.4272, 0.3557, 0.2798], ["C", "2a", 0.4346, 0.8961, 0.8148], ["C", "2a", 0.439, 0.1204, 0.3353], ["H", "2a", 0.0108, 0.7245, 0.5454], ["H", "2a", 0.0446, 0.3607, 0.6419], ["H", "2a", -0.0077, 0.4611, 0.2738], ["H", "2a", 0.1075, 0.5697, 0.7485], ["H", "2a", 0.0841, 1.03, 0.0575], ["H", "2a", 0.1046, 0.9313, 0.2432], ["H", "2a", 0.151, 0.3122, 0.904], ["H", "2a", 0.161, 0.5404, 0.3831], ["H", "2a", 0.2429, 0.6565, 0.0579], ["H", "2a", 0.3709, 0.226, 0.7463], ["H", "2a", 0.3965, -0.0107, 0.2715], ["H", "2a", 0.4247, 0.5868, 0.6287], ["H", "2a", 0.4496, 0.4819, 0.3511], ["H", "2a", 0.4681, 0.5758, 0.9052], ["O", "2a", 0.2497, 0.3914, 0.2279], ["O", "2a", 0.2785, 0.8561, 0.4941], ["S", "2a", 0.2934, 0.1025, 0.463]], "relaxed_in": "r²SCAN+rVV10", "starting_structure": "a measured one from the Crystallography Open Database"}, "values": {"electron_mass_mₑ": 1.9, "electron_masses_by_direction_mₑ": {"along b": 1.4, "at 9° from a": 1.6, "at 9° from the normal to the ab plane": 4.0}, "electron_density_of_states_mass_mₑ": 1.8, "effective_density_of_conduction_states_at_300_K_per_cm3": 5.9e+19, "conduction_bottom_at": "zone-boundary point k = (0.5, 0, 0)", "distance_to_the_next_conduction_band_eV": 0.32, "hole_mass_mₑ": "over 50", "hole_masses_by_direction_mₑ": {"along b": 25, "at 3° from a": "over 50", "at 3° from the normal to the ab plane": "over 50"}, "hole_density_of_states_mass_mₑ": 16, "effective_density_of_valence_states_at_300_K_per_cm3": 1.7e+21, "valence_top_at": "zone-boundary point k = (0, 0, 0.5)", "distance_to_the_next_valence_band_eV": 0.0}, "ground_state": {"method": "r²SCAN+rVV10", "program": "dft", "energy_above_hull_meV_per_atom": 177, "magnetic_order": "none"}, "notes_on_the_results": {"notes": ["Holes, whose edge lies at the zone-boundary point k = (0, 0, 0.5): 25.3 mₑ along b, 60 at 3° from a and 470 at 3° from the normal to the ab plane, with a harmonic mean of 52. Their density-of-states mass, with all bands and valleys, is 16.3 mₑ. At the edge's own wavevector, the next band lies 0.06 eV lower. Among the states within 0.1 eV of the edge, that vertical distance falls to zero.", "HSE06 puts the valence top at Γ, so the holes' masses may differ from these.", "The remaining notes are on the crystal's structure and ground state.", "Its volume ends 6% smaller than in the measured structure from which it began. The calculation leaves out thermal and zero-point expansion."], "on_the_method": {"known_error": "We have no test on crystals of molecules or on bands as narrow as its holes', whose masses depend strongly on the functional, and whose real carriers often hop as small polarons."}}, "run_times": {"this_property": ["r²SCAN+rVV10 single point with band energies, 6 runs (56 atoms, 18 k-points): from 10 s (bands at 1 k-point) to 74 s (bands at 320 k-points) on 16 vCPUs (AMD EPYC), summing to 4.0 min.", "BoltzTraP2, band interpolation and Boltzmann transport (56 atoms, 5 bands, 267 irreducible k-points): 3 s on 4 vCPUs (Intel Xeon).", "Together these used 64 vCPU-minutes."]}}